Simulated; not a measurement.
{"formula": "HfTiIr2Sb2", "space_group": "Pm", "property": "orbital make-up of the electronic states", "method": {"name": "r²SCAN, with Löwdin's projections of the states", "program": "our DFT code", "known_error": "In our tests on 61 crystals, our DFT code and VASP agreed within 0.05 eV on a centre and 1 point on a share nine times in ten, but another choice of orbitals often changes a share by 10 to 60% of itself, and typically moves a centre by 0.1 eV, or by 0.3 for an early metal's d and 0.7 for a metal's p."}, "notes": ["Our DFT code projects the states on free atoms' orbitals, made orthogonal by Löwdin's method, and our own script averages over energy, so counts and shares are approximate.", "A shell's centre is the mean energy of the middle 80% of its filled states, over all its element's atoms, and its marks are the means around their 10% and 90% points. Its count includes its share of the bonds, so a formally empty shell has one too.", "Energies are from the valence-band top, and states are counted down to −12 eV, or −17 for Hf 5d, Ti 3d, Sb 5s and Sb 5p. A shell may have gaps between its marks, so its centre is a mean and needn't be a level. Weight in a distant band can pull a mark far out, and the centre too.", "The shares of the highest filled and the lowest empty state are means over any states that are degenerate with them. Those within 0.3 eV can differ, since a flatter band nearby can outweigh that state.", "The rest of the states lies in shells that aren't named, such as most elements' outer s, or in no orbital, as between the atoms. Most metals' empty p shells aren't projected on, so their neighbours' counts and shares take in part of that weight.", "These states are calculated without spin–orbit coupling, which would split Hf 5d, Ir 5d and Sb 5p.", "The remaining notes are on the crystal's structure and ground state.", "With spin–orbit coupling a gap in r²SCAN is usually too narrow, so it needn't be nearer the real one than the gap without."], "caution": "The crystal's structure or ground state is in some doubt; see the notes after the results.", "values": {"filled_shells": {"Hf 5d": {"electrons_per_atom": 3.0, "centre_eV": -2.54, "lower_mark_eV": -6.7, "upper_mark_eV": -0.4}, "Ti 3d": {"electrons_per_atom": 2.8, "centre_eV": -1.72, "lower_mark_eV": -4.7, "upper_mark_eV": -0.3}, "Ir 5d": {"electrons_per_atom": 8.1, "centre_eV": -3.01, "lower_mark_eV": -4.8, "upper_mark_eV": -1.3}, "Sb 5s": {"electrons_per_atom": 1.5, "centre_eV": -10.2, "lower_mark_eV": -11.1, "upper_mark_eV": -5.7}, "Sb 5p": {"electrons_per_atom": 3.6, "centre_eV": -3.76, "lower_mark_eV": -5.9, "upper_mark_eV": -0.8}}, "shares_within_0.3_eV_of_the_valence_band_top_percent": {"Ti 3d": 41, "Hf 5d": 29, "Sb 5p": 13, "Ir 5d": 9, "the rest": 7}, "shares_within_0.3_eV_of_the_conduction_band_bottom_percent": {"Ti 3d": 79, "Hf 5d": 8, "Sb 5p": 4, "Ir 5d": 4, "Sb 5s": 1, "the rest": 3}, "shares_of_the_highest_filled_state_percent": {"Ti 3d": 52, "Hf 5d": 35, "Sb 5p": 6, "the rest": 7}, "shares_of_the_lowest_empty_state_percent": {"Ti 3d": 85, "Hf 5d": 12, "Ir 5d": 1, "the rest": 2}}, "structure": {"cell": {"a": 8.796, "b": 4.401, "c": 13.192, "beta": 109.47}, "sites": [["Hf", "1a", 0, 0, 0], ["Hf", "1a", 0.2501, 0, 0.4972], ["Hf", "1a", 0.5019, 0, 0], ["Hf", "1b", 0.1236, 0.5, 0.7471], ["Ti", "1a", 0.7497, 0, 0.4988], ["Ti", "1b", 0.3764, 0.5, 0.25], ["Ti", "1b", 0.6264, 0.5, 0.7487], ["Ti", "1b", 0.8756, 0.5, 0.25], ["Ir", "1a", 0.0564, 0, 0.6201], ["Ir", "1a", 0.3158, 0, 0.1277], ["Ir", "1a", 0.5664, 0, 0.6239], ["Ir", "1a", 0.8145, 0, 0.129], ["Ir", "1b", 0.1873, 0.5, 0.3703], ["Ir", "1b", 0.4412, 0.5, 0.8718], ["Ir", "1b", 0.6867, 0.5, 0.3743], ["Ir", "1b", 0.933, 0.5, 0.8727], ["Sb", "1a", 0.126, 0, 0.249], ["Sb", "1a", 0.3771, 0, 0.7466], ["Sb", "1a", 0.6268, 0, 0.2528], ["Sb", "1a", 0.8721, 0, 0.7476], ["Sb", "1b", 0.2516, 0.5, 0.0005], ["Sb", "1b", 0.5031, 0.5, 0.4989], ["Sb", "1b", 0.7514, 0.5, 0.0018], ["Sb", "1b", 0.9957, 0.5, 0.4948]], "relaxed_in": "r²SCAN", "starting_structure": "a calculated one from the Open Quantum Materials Database"}, "ground_state": {"method": "r²SCAN", "program": "our DFT code", "energy_above_hull_meV_per_atom": 8, "magnetic_order": "none"}, "notes_on_the_results": {"notes": ["The remaining notes are on the crystal's structure and ground state.", "The ground state's band edges weren't searched for again with spin–orbit coupling, so its gap with that may be too wide.", "Without spin–orbit coupling, a narrow gap in r²SCAN of a compound of Sb, Te, Hg or Tl can be too wide as well as too narrow."]}, "run_times": {"this_property": ["Our DFT code, r²SCAN single point with density of states (24 atoms, 54 k-points, 455-point k-mesh for the density of states): 5.8 min on 16 vCPUs (AMD EPYC)."]}}